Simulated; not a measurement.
{"formula": "Ag6SbF12", "space_group": "R-3", "property": "magnetic ground state among collinear orders", "method": {"name": "r²SCAN", "program": "dft", "known_error": "On oxides and halides that come out as metals without a U in our tests, it told rightly whether a magnet has a net moment or is an antiferromagnet in 25 of 44, and gave moments to 32 of 38 that have no magnetic order. Its competing phases and elements may have used one too. Put on one zero, their energies agreed within 0.13 meV per atom in nine of ten, but about one magnetic run in fifty ended in another state."}, "notes": ["The moments are spins alone, and a site's is that within a sphere whose radius is about 0.4 of its atom's shortest bond.", "A label such as F1 counts that element's sites, in the structure's order.", "The values with spin–orbit coupling rest on a further run, with no atom moved and the spins started along c. All the others leave it out.", "Without a U, r²SCAN can turn an insulating oxide or halide with moments into a metal.", "r²SCAN can give a metal moments that are too large, or that the real one lacks, and can choose the wrong order."], "caution": "Some of these results are doubtful; see the notes after them.", "structure": {"cell": {"a": 10.209, "c": 9.985}, "sites": [["Ag", "18f", 0.0311, 0.2402, 0.6384], ["Sb", "3a", 0, 0, 0], ["F", "18f", 0.0158, 0.2316, 0.3947], ["F", "18f", 0.0622, 0.1738, 0.8905]], "relaxed_in": "r²SCAN", "starting_structure": "a calculated one from the Alexandria database"}, "values": {"magnetic_order": "ferromagnetic", "kind_of_order_is_decided_in_this_method": false, "net_moment_μB_per_formula_unit": 1.0, "magnetisation_T": 0.039, "site_moments_μB": {"Ag": 0.11, "F1": 0.05}, "spin_polarisation_at_fermi_level_percent": -91, "whole_band_gap_of_the_insulating_spin_eV": 1.22, "with_spin_orbit": {"net_spin_moment_μB_per_formula_unit": 0.96}, "without_it_on_the_same_k_points": {"net_spin_moment_μB_per_formula_unit": 1.0}, "list_of_orders": [{"order": "parallel spins", "energy_meV_per_magnetic_atom": 0}, {"order": "no moments", "energy_meV_per_magnetic_atom": 5.3}]}, "ground_state": {"method": "r²SCAN", "program": "dft", "energy_above_hull_meV_per_atom": 34}, "notes_on_the_results": {"notes": ["By their coarse meshes of k-points, the list's energies can be several meV off.", "The polarisation is averaged over about 0.1 eV, and is negative since it favours the minority spin.", "The magnetic order is undecided, since a rougher run with opposed spins, which are slight within the atomic spheres, ended near or below parallel spins and wasn't followed up. The values are for the lowest of the other states.", "No state is clearly lower than this one, of those found from seven collinear starts. The list's distances and energies, per Ag, are from rougher runs with fewer k-points, on the structure relaxed from parallel spins. With the two compared states relaxed and with the full k-points, the best other state lies 5.1 meV per Ag higher. One rougher run, whose opposed spins are slight within the atomic spheres, ended 2.8 meV per Ag above parallel spins, and isn't counted among the other states. So their lead may be smaller.", "The ground state's Fermi level lies about 0.2 eV below a gap of about 0.9 eV, with 1 hole between them for every 19 atoms. It is a half-metal, with its gap in the majority spin. The polarisation's average reaches an edge of that gap, so the polarisation isn't a half-metal's 100% in the other spin, and the crystal may only be near one."]}}